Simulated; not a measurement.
{"title": "The resistivity that Al3Zr's own point defects add", "method": "Plane-wave PAW DFT, at 570 eV with a Fermi–Dirac smearing of 0.1 eV. In a small cell of 72 sites, r²SCAN relaxed each defect from one or more shaken starts with no symmetry, and the lowest end was searched for lower electronic and magnetic states in each functional but LAK, which is run without spin, and only where r²SCAN finds no moment. A moment that gains under 0.01 eV is dropped. That form, and up to two within 0.2 eV of it, were then relaxed with their symmetry held in a large cell of 200 sites at the crystal's own lattice, which chose between them. The resistivity is that of a lone defect in the infinite metal, to all orders in the large cell's self-consistent potential (on 3×3×3 k-points), and is averaged over its equivalent sites and orientations. One at.% is one defect for each 100 of the crystal's atoms. PBEsol, RPBE and LAK take the same structure, scaled to their own volume of the crystal. It's the cold, dilute limit, with no phonons, clusters or Kondo effect, and with no spin–orbit coupling unless that is named.", "our tests": "In our r²SCAN tests on about ten symmetric defects in six good metals, a denser mesh or a smearing of 0.04 eV changed the resistivity by at most 2%, and a cell of half the size by at most 4% (or 5% for one very weak scatterer). On 28 impurities' places, about twice as many fresh starts of the same kinds found nothing lower by more than about 0.01 eV, but other kinds of start often did. The functionals' spread is no bound on the error.", "lab check": "This method passed its lab check on elemental metals. The main method differed from the measured residual resistivities of 67 solutes and vacancies, in 12 elemental metals, by 30% on average, where our limit for passing is 35%. The 6 vacancies were off by a factor of 1.6 on average (5 too high), and the 12 solutes in cobalt by a factor of 1.6 on average (11 too low). The worst was a magnetic solute, too low by a factor of 4.9 in r²SCAN, but within a quarter in three other functionals. The main method differed from 6 less certain values, among them Ru's only two, by a factor of 2.3 on average. We found no measurement for Rh, Ir or a compound.", "host": {"formula": "Al3Zr", "structure": "D023", "space group": "I4/mmm (139)", "a, b and c in r²SCAN, Å": [4.002, 4.002, 17.221]}, "defects": [{"defect": "Zr between the sites", "the added resistivity in the dilute limit, in µΩ·cm per at.%, as a mean over directions": {"r²SCAN": 17.8, "PBEsol": 18.3, "RPBE": 18.0, "LAK": 17.7}, "the methods' range, as % of their mean": 3, "that resistivity along each axis, in r²SCAN": {"a": 11.6, "c": 30.1}, "that resistivity from the small cell, in r²SCAN": {"relaxed": 17.2}, "the relaxed defect, in r²SCAN": {"nearest atoms' distances from it, Å (and those of their sites in the perfect crystal)": ["4 Al at 2.60 (2.00)", "2 Al at 2.77 (2.16)"], "largest move of a host atom, Å": 0.61, "swelling of the crystal at a fixed number of sites, Å³, from the stress": 29.2}, "search": {"starts": 6, "of which ended in this form": 2, "next lowest ends, in r²SCAN": [{"eV higher, in the small cell": 0.22, "nearest atoms": {"Al": 8, "Zr": 4}, "shortest distance, Å": 2.81}, {"eV higher, in the small cell": 0.83, "nearest atoms": {"Al": 11, "Zr": 1}, "shortest distance, Å": 2.78}, {"eV higher, in the small cell": 2.31, "nearest atoms": {"Zr": 1, "Al": 5}, "shortest distance, Å": 2.56}]}}, {"defect": "Al begun between the sites, with a host atom displaced", "the added resistivity in the dilute limit, in µΩ·cm per at.%, as a mean over directions": {"r²SCAN": 11.0, "PBEsol": 10.9, "RPBE": 11.4, "LAK": 11.5}, "the methods' range, as % of their mean": 5, "that resistivity along each axis, in r²SCAN": {"a": 6.19, "c": 20.6}, "that resistivity from the small cell, in r²SCAN": {"relaxed": 12.7}, "the relaxed defect, in r²SCAN": {"nearest atoms' distances from it, Å (and those of their sites in the perfect crystal)": ["1 Al at 2.38 (1.09)", "4 Al at 2.52 (2.27)", "4 Zr at 2.91 (2.99)"], "largest move of a host atom, Å": 1.29, "swelling of the crystal at a fixed number of sites, Å³, from the stress": 19.8}, "search": {"starts": 4, "of which ended in this form": 2, "next lowest ends, in r²SCAN": [{"eV higher, in the large cell": 0.0, "nearest atoms": {"Al": 5}, "shortest distance, Å": 2.38}, {"eV higher, in the large cell": 0.0, "nearest atoms": {"Al": 6, "Zr": 3}, "shortest distance, Å": 2.49}]}, "doubts": ["Some of these results are doubtful; see the notes after them."], "notes_on_the_results": {"doubts": ["The small cell's value is 15% higher, so the large one's may not have converged.", "A host atom has moved 1.29 Å from its site, so the name says only how the defect began, and the method is less reliable for it.", "Another form lies within 0.04 eV, and may be the real one."]}}, {"defect": "a vacancy on the Zr site", "the added resistivity in the dilute limit, in µΩ·cm per at.%, as a mean over directions": {"r²SCAN": 44.9, "PBEsol": 44.8, "RPBE": 44.5, "LAK": 43.5}, "the methods' range, as % of their mean": 3, "that resistivity along each axis, in r²SCAN": {"a": 33.5, "c": 67.6}, "that resistivity from the small cell, in r²SCAN": {"relaxed": 45.8, "with the host's atoms left on their sites": 47.6}, "the relaxed defect, in r²SCAN": {"nearest atoms' distances from the empty site, Å (and those of their sites in the perfect crystal)": ["4 Al at 2.68 (2.83)", "4 Al at 2.80 (2.86)", "4 Al at 3.02 (3.02)"], "largest move of a host atom, Å": 0.15, "swelling of the crystal at a fixed number of sites, Å³, from the stress": -6.1}, "search": {"starts": 1}}, {"defect": "a vacancy on the Al site 4c", "the added resistivity in the dilute limit, in µΩ·cm per at.%, as a mean over directions": {"r²SCAN": 20.3, "PBEsol": 19.2, "RPBE": 19.6, "LAK": 20.3}, "the methods' range, as % of their mean": 6, "that resistivity along each axis, in r²SCAN": {"a": 12.1, "c": 36.8}, "that resistivity from the small cell, in r²SCAN": {"relaxed": 23.0, "with the host's atoms left on their sites": 28.2}, "the relaxed defect, in r²SCAN": {"nearest atoms' distances from the empty site, Å (and those of their sites in the perfect crystal)": ["4 Al at 2.76 (2.83)", "4 Zr at 2.88 (2.86)", "4 Al at 2.91 (2.95)"], "largest move of a host atom, Å": 0.07, "swelling of the crystal at a fixed number of sites, Å³, from the stress": -2.8}, "search": {"starts": 1}}, {"defect": "a vacancy on the Al site 4d", "the added resistivity in the dilute limit, in µΩ·cm per at.%, as a mean over directions": {"r²SCAN": 16.4, "PBEsol": 15.8, "RPBE": 16.0, "LAK": 16.4}, "the methods' range, as % of their mean": 4, "that resistivity along each axis, in r²SCAN": {"a": 9.17, "c": 30.9}, "that resistivity from the small cell, in r²SCAN": {"relaxed": 17.6, "with the host's atoms left on their sites": 21.7}, "the relaxed defect, in r²SCAN": {"nearest atoms' distances from the empty site, Å (and those of their sites in the perfect crystal)": ["4 Al at 2.79 (2.83)", "4 Al at 2.83 (2.93)", "4 Zr at 3.06 (3.02)"], "largest move of a host atom, Å": 0.11, "swelling of the crystal at a fixed number of sites, Å³, from the stress": 0.0}, "search": {"starts": 1}}, {"defect": "a vacancy on the Al site 4e", "the added resistivity in the dilute limit, in µΩ·cm per at.%, as a mean over directions": {"r²SCAN": 20.0, "PBEsol": 19.1, "RPBE": 19.5, "LAK": 20.2}, "the methods' range, as % of their mean": 6, "that resistivity along each axis, in r²SCAN": {"a": 13.6, "c": 32.8}, "that resistivity from the small cell, in r²SCAN": {"relaxed": 21.3, "with the host's atoms left on their sites": 23.5}, "the relaxed defect, in r²SCAN": {"nearest atoms' distances from the empty site, Å (and those of their sites in the perfect crystal)": ["4 Zr at 2.85 (2.83)", "4 Al at 2.90 (2.93)", "4 Al at 2.91 (2.95)"], "largest move of a host atom, Å": 0.04, "swelling of the crystal at a fixed number of sites, Å³, from the stress": -1.8}, "search": {"starts": 1}}, {"defect": "Zr on the Al site 4c", "the added resistivity in the dilute limit, in µΩ·cm per at.%, as a mean over directions": {"r²SCAN": 49.4, "PBEsol": 52.2, "RPBE": 50.8, "LAK": 46.5}, "the methods' range, as % of their mean": 11, "that resistivity along each axis, in r²SCAN": {"a": 33.4, "c": 81.6}, "that resistivity from the small cell, in r²SCAN": {"relaxed": 50.1, "with the host's atoms left on their sites": 55.1}, "the relaxed defect, in r²SCAN": {"nearest atoms' distances from it, Å (and those of their sites in the perfect crystal)": ["4 Al at 2.86 (2.83)", "4 Al at 2.95 (2.95)", "4 Zr at 2.95 (2.86)"], "largest move of a host atom, Å": 0.09, "swelling of the crystal at a fixed number of sites, Å³, from the stress": 12.7, "Bader charge, e": 0.68, "host atoms' median Bader charges, e": {"Zr": 0.82}}, "search": {"starts": 1}}, {"defect": "Zr on the Al site 4d", "the added resistivity in the dilute limit, in µΩ·cm per at.%, as a mean over directions": {"r²SCAN": 41.6, "PBEsol": 45.1, "RPBE": 43.5, "LAK": 39.3}, "the methods' range, as % of their mean": 14, "that resistivity along each axis, in r²SCAN": {"a": 32.9, "c": 59.0}, "that resistivity from the small cell, in r²SCAN": {"relaxed": 42.0, "with the host's atoms left on their sites": 43.9}, "the relaxed defect, in r²SCAN": {"nearest atoms' distances from it, Å (and those of their sites in the perfect crystal)": ["4 Al at 2.90 (2.83)", "4 Al at 2.96 (2.93)", "4 Zr at 3.06 (3.02)"], "largest move of a host atom, Å": 0.07, "swelling of the crystal at a fixed number of sites, Å³, from the stress": 11.4, "Bader charge, e": 0.84, "host atoms' median Bader charges, e": {"Zr": 0.82}}, "search": {"starts": 1}}, {"defect": "Zr on the Al site 4e", "the added resistivity in the dilute limit, in µΩ·cm per at.%, as a mean over directions": {"r²SCAN": 27.7, "PBEsol": 28.6, "RPBE": 28.3, "LAK": 26.7}, "the methods' range, as % of their mean": 7, "that resistivity along each axis, in r²SCAN": {"a": 22.2, "c": 38.8}, "that resistivity from the small cell, in r²SCAN": {"relaxed": 27.4, "with the host's atoms left on their sites": 28.0}, "the relaxed defect, in r²SCAN": {"nearest atoms' distances from it, Å (and those of their sites in the perfect crystal)": ["4 Al at 2.87 (2.79)", "4 Zr at 2.96 (2.85)", "4 Al at 3.04 (3.09)"], "largest move of a host atom, Å": 0.11, "distance from the site's middle, Å": 0.19, "swelling of the crystal at a fixed number of sites, Å³, from the stress": 10.6, "Bader charge, e": 0.65, "host atoms' median Bader charges, e": {"Zr": 0.82}}, "search": {"starts": 1}}, {"defect": "Al on the Zr site", "the added resistivity in the dilute limit, in µΩ·cm per at.%, as a mean over directions": {"r²SCAN": 41.1, "PBEsol": 36.4, "RPBE": 35.6, "LAK": 40.9}, "the methods' range, as % of their mean": 14, "that resistivity along each axis, in r²SCAN": {"a": 30.7, "c": 61.8}, "that resistivity from the small cell, in r²SCAN": {"relaxed": 41.7, "with the host's atoms left on their sites": 48.8}, "the relaxed defect, in r²SCAN": {"nearest atoms' distances from it, Å (and those of their sites in the perfect crystal)": ["4 Al at 2.79 (2.83)", "4 Al at 2.87 (2.84)", "4 Al at 2.95 (3.04)"], "largest move of a host atom, Å": 0.09, "distance from the site's middle, Å": 0.24, "swelling of the crystal at a fixed number of sites, Å³, from the stress": -1.5, "Bader charge, e": 0.06, "host atoms' median Bader charges, e": {"Zr": 0.82}}, "search": {"starts": 1}}], "off its composition": {"about": "The host's chemical potentials are those of dilute vacancies and antisites (and of any self-interstitials that were calculated) at a low temperature. An excess is held by the commonest of them, as long as that has under 2% of its sites at 400 °C. Near that limit, or near a switch, several defects share it. In our tests the given value was then up to 45% off at that limit, and up to severalfold or more at a switch. No second phase is allowed for, so a real compound may not get that far off its composition.", "energies of formation at the exact composition, eV": {"Zr between the sites": {"r²SCAN": 3.66, "PBEsol": 3.9, "RPBE": 3.53}, "Al begun between the sites, with a host atom displaced": {"r²SCAN": 2.25, "PBEsol": 2.36, "RPBE": 2.19}, "a vacancy on the Zr site": {"r²SCAN": 1.61, "PBEsol": 1.58, "RPBE": 1.42}, "a vacancy on the Al site 4c": {"r²SCAN": 1.74, "PBEsol": 1.75, "RPBE": 1.55}, "a vacancy on the Al site 4d": {"r²SCAN": 2.14, "PBEsol": 2.11, "RPBE": 1.88}, "a vacancy on the Al site 4e": {"r²SCAN": 1.61, "PBEsol": 1.66, "RPBE": 1.43}, "Zr on the Al site 4c": {"r²SCAN": 2.88, "PBEsol": 2.71, "RPBE": 2.51}, "Zr on the Al site 4d": {"r²SCAN": 2.03, "PBEsol": 1.95, "RPBE": 1.76}, "Zr on the Al site 4e": {"r²SCAN": 1.64, "PBEsol": 1.58, "RPBE": 1.42}, "Al on the Zr site": {"r²SCAN": 2.1, "PBEsol": 1.89, "RPBE": 1.84}}, "the switch for Al": "As the excess grows another defect takes it over, unless a second phase forms first. In equilibrium at 400 °C, with no vibrations, the fraction of their sites that each has at that switch is about 2e-05 in PBEsol. In r²SCAN and RPBE there's none while they're dilute.", "an excess of Al, below the switch": {"is held by": {"r²SCAN": "a vacancy on the Zr site", "PBEsol": "a vacancy on the Zr site", "RPBE": "a vacancy on the Zr site"}, "added resistivity in the dilute limit, µΩ·cm for each at.% more Al": {"r²SCAN": 59.9, "PBEsol": 59.7, "RPBE": 59.3}}, "an excess of Al, above the switch": {"is held by": {"r²SCAN": "a vacancy on the Zr site", "PBEsol": "Al on the Zr site", "RPBE": "a vacancy on the Zr site"}, "added resistivity in the dilute limit, µΩ·cm for each at.% more Al": {"r²SCAN": 59.9, "PBEsol": 36.4, "RPBE": 59.3}}, "the switch for Zr": "As the excess grows another defect takes it over, unless a second phase forms first. In equilibrium at 400 °C, with no vibrations, the fraction of their sites that each has at that switch is about 1e-12 in r²SCAN. In PBEsol and RPBE there's none while they're dilute.", "an excess of Zr, below the switch": {"is held by": {"r²SCAN": "a vacancy on the Al site 4e", "PBEsol": "Zr on the Al site 4e", "RPBE": "Zr on the Al site 4e"}, "added resistivity in the dilute limit, µΩ·cm for each at.% more Zr": {"r²SCAN": 80.0, "PBEsol": 28.6, "RPBE": 28.3}}, "an excess of Zr, above the switch": {"is held by": {"r²SCAN": "Zr on the Al site 4e", "PBEsol": "Zr on the Al site 4e", "RPBE": "Zr on the Al site 4e"}, "added resistivity in the dilute limit, µΩ·cm for each at.% more Zr": {"r²SCAN": 27.7, "PBEsol": 28.6, "RPBE": 28.3}}}, "series": ["The resistivity of compounds for wiring that are off their composition", "The resistivity of self-interstitials in conductors for wiring", "The resistivity of vacancies in conductors for wiring", "The resistivity of antisites in conductors for wiring"], "structures, in r²SCAN": {"crystal": {"primitive vectors, Å": [[0.0, -4.0022, 0.0], [-4.0022, 0.0, 0.0], [2.0011, -2.0011, -8.6106]], "atoms, Å": ["Zr -2.0011 -2.0011 -6.5657", "Zr 0 -4.0022 -2.0449", "Al -2.0011 0 0", "Al 0 -2.0011 0", "Al 0 -2.0011 -4.3053", "Al -2.0011 -4.0022 -4.3053", "Al -2.0011 -2.0011 -2.1613", "Al 0 -4.0022 -6.4493"], "supercell, in primitive vectors": [[2, -2, 1], [-2, -3, -1], [3, 2, -1]]}, "Zr between the sites": {"place in the crystal, Å": [-2.001, -2.001, 0.0], "nearest atoms, from there": ["Zr 0 0 0", "Al -2.602 0 0", "Al 0 2.602 0", "Al 2.602 0 0", "Al 0 -2.602 0", "Al 0 0 -2.771", "Al 0 0 2.771", "Zr -1.964 -1.964 -1.98", "Zr 1.964 1.964 1.98", "Zr 1.964 -1.964 -1.98", "Zr 1.964 -1.964 1.98", "Zr -1.964 -1.964 1.98", "Zr -1.964 1.964 -1.98", "Zr -1.964 1.964 1.98", "Zr 1.964 1.964 -1.98", "Al -4.076 -2.119 0", "Al -2.119 -4.076 0", "Al -4.076 2.119 0", "Al 4.076 2.119 0", "Al 4.076 -2.119 0", "Al 2.119 -4.076 0", "Al -2.119 4.076 0", "Al 2.119 4.076 0"]}, "Al begun between the sites, with a host atom displaced": {"place in the crystal, Å": [2.001, 2.001, -1.072], "nearest atoms, from there": ["Al 0 0 0", "Al 0 0 -2.376", "Al 0 -2.227 1.183", "Al 0 2.227 1.183", "Al 2.227 0 1.183", "Al -2.227 0 1.183", "Zr 1.938 -1.938 -0.982", "Zr 1.938 1.938 -0.982", "Zr -1.938 1.938 -0.982", "Zr -1.938 -1.938 -0.982", "Al 0 0 3.182", "Al 2.294 0 -3.333", "Al 0 -2.294 -3.333", "Al 0 2.294 -3.333", "Al -2.294 0 -3.333", "Al 0 -4.025 -1.061", "Al 4.025 0 -1.061", "Al 0 4.025 -1.061", "Al -4.025 0 -1.061", "Zr 2.016 2.016 3.158", "Zr 2.016 -2.016 3.158", "Zr -2.016 -2.016 3.158", "Zr -2.016 2.016 3.158"]}, "a vacancy on the Zr site": {"place in the crystal, Å": [-2.001, -2.001, -6.566], "nearest atoms, from there": ["Al -1.896 -1.896 0.093", "Al 1.896 -1.896 0.093", "Al -1.896 1.896 0.093", "Al 1.896 1.896 0.093", "Al 1.945 0 -2.018", "Al -1.945 0 -2.018", "Al 0 -1.945 -2.018", "Al 0 1.945 -2.018", "Al -2.018 0 2.246", "Al 2.018 0 2.246", "Al 0 -2.018 2.246", "Al 0 2.018 2.246", "Zr -3.997 0 0.001", "Zr 3.997 0 0.001", "Zr 0 -3.997 0.001", "Zr 0 3.997 0.001", "Zr 0 0 -4.115", "Al 0 0 4.34", "Al 1.985 3.982 -2.038", "Al 3.982 1.985 -2.038", "Al 3.982 -1.985 -2.038", "Al -1.985 3.982 -2.038", "Al 1.985 -3.982 -2.038", "Al -3.982 1.985 -2.038", "Al -1.985 -3.982 -2.038", "Al -3.982 -1.985 -2.038"]}, "a vacancy on the Al site 4c": {"place in the crystal, Å": [-2.001, 0.0, 0.0], "nearest atoms, from there": ["Al -1.951 -1.956 0", "Al 1.951 -1.956 0", "Al -1.951 1.956 0", "Al 1.951 1.956 0", "Zr 2.012 0 2.067", "Zr -2.012 0 -2.067", "Zr -2.012 0 2.067", "Zr 2.012 0 -2.067", "Al 0 -1.976 -2.132", "Al 0 1.976 2.132", "Al 0 -1.976 2.132", "Al 0 1.976 -2.132", "Al -3.965 0 0", "Al 3.965 0 0", "Al 0 -4.023 0", "Al 0 4.023 0", "Al 0 0 4.291", "Al 0 0 -4.291", "Zr -1.996 -3.999 -2.04", "Zr 1.996 -3.999 -2.04", "Zr 1.996 3.999 2.04", "Zr -1.996 3.999 -2.04", "Zr -1.996 3.999 2.04", "Zr 1.996 -3.999 2.04", "Zr -1.996 -3.999 2.04", "Zr 1.996 3.999 -2.04"]}, "a vacancy on the Al site 4d": {"place in the crystal, Å": [0.0, -2.001, -4.305], "nearest atoms, from there": ["Al 1.974 -1.974 0", "Al -1.974 -1.974 0", "Al 1.974 1.974 0", "Al -1.974 1.974 0", "Al 1.955 0 2.044", "Al -1.955 0 2.044", "Al 0 -1.955 -2.044", "Al 0 1.955 -2.044", "Zr 2.033 0 -2.284", "Zr -2.033 0 -2.284", "Zr 0 -2.033 2.284", "Zr 0 2.033 2.284", "Al -3.982 0 -0.009", "Al 3.982 0 -0.009", "Al 0 -3.982 0.009", "Al 0 3.982 0.009", "Al 0 0 4.287", "Al 0 0 -4.287", "Al -4.004 -2.006 -2.138", "Al 4.004 -2.006 -2.138", "Al 2.006 -4.004 2.138", "Al -2.006 -4.004 2.138", "Al -4.004 2.006 -2.138", "Al 2.006 4.004 2.138", "Al 4.004 2.006 -2.138", "Al -2.006 4.004 2.138"]}, "a vacancy on the Al site 4e": {"place in the crystal, Å": [-2.001, -2.001, -2.161], "nearest atoms, from there": ["Zr -2.016 -2.016 0.12", "Zr 2.016 -2.016 0.12", "Zr -2.016 2.016 0.12", "Zr 2.016 2.016 0.12", "Al -1.991 0 -2.112", "Al 1.991 0 -2.112", "Al 0 -1.991 -2.112", "Al 0 1.991 -2.112", "Al -1.979 0 2.131", "Al 0 1.979 2.131", "Al 1.979 0 2.131", "Al 0 -1.979 2.131", "Al -3.972 0 0.002", "Al 3.972 0 0.002", "Al 0 -3.972 0.002", "Al 0 3.972 0.002", "Al 0 0 4.348", "Zr 0 0 -4.393", "Al -1.999 -4.003 -2.139", "Al -4.003 -1.999 -2.139", "Al 4.003 -1.999 -2.139", "Al 1.999 -4.003 -2.139", "Al -1.999 4.003 -2.139", "Al -4.003 1.999 -2.139", "Al 4.003 1.999 -2.139", "Al 1.999 4.003 -2.139"]}, "Zr on the Al site 4c": {"place in the crystal, Å": [-2.001, 0.0, 0.0], "nearest atoms, from there": ["Zr 0 0 0", "Al -2.047 -2 0", "Al 2.047 -2 0", "Al -2.047 2 0", "Al 2.047 2 0", "Al 0 -1.995 -2.17", "Al 0 1.995 2.17", "Al 0 -1.995 2.17", "Al 0 1.995 -2.17", "Zr 2.051 0 2.124", "Zr -2.051 0 -2.124", "Zr -2.051 0 2.124", "Zr 2.051 0 -2.124", "Al 0 -3.932 0", "Al 0 3.932 0", "Al -3.995 0 0", "Al 3.995 0 0", "Al 0 0 4.335", "Al 0 0 -4.335", "Zr -2.009 -4.017 -2.056", "Zr 2.009 -4.017 -2.056", "Zr 2.009 4.017 2.056", "Zr -2.009 4.017 -2.056", "Zr -2.009 4.017 2.056", "Zr 2.009 -4.017 2.056", "Zr -2.009 -4.017 2.056", "Zr 2.009 4.017 -2.056"]}, "Zr on the Al site 4d": {"place in the crystal, Å": [0.0, -2.001, -4.305], "nearest atoms, from there": ["Zr 0 0 0", "Al 2.049 -2.049 0", "Al -2.049 -2.049 0", "Al 2.049 2.049 0", "Al -2.049 2.049 0", "Al 2.01 0 2.169", "Al -2.01 0 2.169", "Al 0 -2.01 -2.169", "Al 0 2.01 -2.169", "Zr 2.036 0 -2.282", "Zr -2.036 0 -2.282", "Zr 0 -2.036 2.282", "Zr 0 2.036 2.282", "Al -3.991 0 0.018", "Al 3.991 0 0.018", "Al 0 -3.991 -0.018", "Al 0 3.991 -0.018", "Al 0 0 4.322", "Al 0 0 -4.322", "Al -4.016 -2.018 -2.14", "Al 4.016 -2.018 -2.14", "Al 2.018 -4.016 2.14", "Al -2.018 -4.016 2.14", "Al -4.016 2.018 -2.14", "Al 2.018 4.016 2.14", "Al 4.016 2.018 -2.14", "Al -2.018 4.016 2.14"]}, "Zr on the Al site 4e": {"place in the crystal, Å": [-2.001, -2.001, -2.161], "nearest atoms, from there": ["Zr 0 0 -0.193", "Al -1.974 0 2.116", "Al 0 1.974 2.116", "Al 1.974 0 2.116", "Al 0 -1.974 2.116", "Zr -2.08 -2.08 0.102", "Zr 2.08 -2.08 0.102", "Zr -2.08 2.08 0.102", "Zr 2.08 2.08 0.102", "Al -2.093 0 -2.159", "Al 2.093 0 -2.159", "Al 0 -2.093 -2.159", "Al 0 2.093 -2.159", "Al -4.008 0 0.007", "Al 4.008 0 0.007", "Al 0 -4.008 0.007", "Al 0 4.008 0.007", "Al 0 0 4.286", "Zr 0 0 -4.326", "Al -4.012 -1.997 2.168", "Al -1.997 -4.012 2.168", "Al -4.012 1.997 2.168", "Al 4.012 1.997 2.168", "Al 4.012 -1.997 2.168", "Al 1.997 -4.012 2.168", "Al -1.997 4.012 2.168", "Al 1.997 4.012 2.168"]}, "Al on the Zr site": {"place in the crystal, Å": [-2.001, -2.001, -6.566], "nearest atoms, from there": ["Al 0 0 0.241", "Al 1.929 0 -1.996", "Al -1.929 0 -1.996", "Al 0 -1.929 -1.996", "Al 0 1.929 -1.996", "Al -1.968 -1.968 0.1", "Al 1.968 -1.968 0.1", "Al -1.968 1.968 0.1", "Al 1.968 1.968 0.1", "Al -2.043 0 2.254", "Al 2.043 0 2.254", "Al 0 -2.043 2.254", "Al 0 2.043 2.254", "Zr -4.017 0 0.01", "Zr 4.017 0 0.01", "Zr 0 -4.017 0.01", "Zr 0 4.017 0.01", "Zr 0 0 -4.133", "Al 0 0 4.39", "Al 1.985 3.984 -2.034", "Al 3.984 1.985 -2.034", "Al 3.984 -1.985 -2.034", "Al -1.985 3.984 -2.034", "Al 1.985 -3.984 -2.034", "Al -3.984 1.985 -2.034", "Al -1.985 -3.984 -2.034", "Al -3.984 -1.985 -2.034"]}}, "run_times": ["r²SCAN relaxation of the perfect crystal (8 atoms): 19 s on 8 vCPUs (AMD EPYC).", "r²SCAN relaxations from several starts, without symmetry, in the DFT code, 10 runs (71 to 73 atoms): 192 to 1,010 s each on 16 vCPUs (AMD EPYC, Intel Xeon).", "r²SCAN search for lower electronic states in the DFT code, 10 runs (71 to 73 atoms): 149 to 284 s each on 16 vCPUs (AMD EPYC).", "PBEsol stresses of the perfect crystal, for its volume, in the DFT code (8 atoms): 44 s on 8 vCPUs (AMD EPYC).", "PBEsol search for lower electronic states in the DFT code, 10 runs (71 to 73 atoms): 63 to 95 s each on 16 vCPUs (AMD EPYC).", "RPBE stresses of the perfect crystal, for its volume, in the DFT code (8 atoms): 45 s on 8 vCPUs (AMD EPYC).", "RPBE search for lower electronic states in the DFT code, 10 runs (71 to 73 atoms): 66 to 162 s each on 16 vCPUs (AMD EPYC, Intel Xeon).", "r²SCAN relaxation, 12 runs (199 to 201 atoms): 84 to 316 s each on 16 vCPUs (AMD EPYC).", "r²SCAN residual resistivity in the DFT code, 28 runs (71 to 201 atoms): 58 to 281 s each on 16 vCPUs (AMD EPYC).", "PBEsol residual resistivity in the DFT code, 10 runs (199 to 201 atoms): 149 to 368 s each on 16 vCPUs (AMD EPYC, Intel Xeon).", "RPBE residual resistivity in the DFT code, 10 runs (199 to 201 atoms): 166 to 210 s each on 16 vCPUs (AMD EPYC).", "LAK stresses of the perfect crystal, for its volume, in the DFT code (8 atoms): 39 s on 8 vCPUs (AMD EPYC).", "LAK residual resistivity in the DFT code, 10 runs (199 to 201 atoms): 191 to 260 s each on 16 vCPUs (AMD EPYC).", "r²SCAN single point on the perfect supercell in the DFT code, 2 runs (72 to 200 atoms): 9 to 32 s each on 16 vCPUs (AMD EPYC).", "PBEsol single point on the perfect supercell in the DFT code (200 atoms): 19 s on 16 vCPUs (AMD EPYC).", "RPBE single point on the perfect supercell in the DFT code (200 atoms): 23 s on 16 vCPUs (AMD EPYC).", "r²SCAN stresses of the perfect crystal, for its volume, in the DFT code (8 atoms): 35 s on 8 vCPUs (AMD EPYC)."]}